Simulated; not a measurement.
{"formula": "Cs4ScNp3S8", "space_group": "R-3m", "property": "band gap", "method": {"name": "HSE06, without phonons or spin–orbit coupling", "program": "dft", "known_error": "We have no test on such magnets, and in our tests on four magnetic dioxides of actinides HSE06 missed the measured gap by 0.3 eV on average."}, "notes": ["Whether the gap is direct is left open, since the calculated cell is nearly 4 copies of a smaller one, whose bands it folds together.", "HSE06 with spin–orbit coupling isn't set up here for magnets.", "Spin–orbit coupling, which is left out, splits a partly filled f shell, and may change this gap markedly.", "The remaining notes are on the crystal's structure and ground state.", "A partly filled 5f shell has several states in r²SCAN, and a calculation can end in one that is up to 0.1 eV per atom above the lowest, with another gap and another ranking of the magnetic orders.", "The ground state's moments on neptunium are the spins alone, without the orbital moments that spin–orbit coupling brings. The real moments on neptunium, and their order, may be quite different, or they may vanish.", "r²SCAN puts the filled 5f levels of neptunium too high and the empty ones too low, so the real gap may be much wider than r²SCAN's.", "r²SCAN+rVV10 can choose the wrong magnetic order, or give one to a crystal that really has none."], "caution": "The crystal's structure or ground state is in some doubt; see the notes after the results.", "values": {"band_gap_eV": 1.1, "gap_type": null, "least_direct_gap_eV": null, "band_gap_with_spin_orbit_eV": null}, "structure": {"cell": {"a": 8.208, "c": 23.984}, "sites": [["Cs", "3a", 0, 0, 0], ["Cs", "9e", 0.5, 0, 0], ["Sc", "3b", 0, 0, 0.5], ["Np", "9d", 0.5, 0, 0.5], ["S", "6c", 0, 0, 0.229], ["S", "18h", 0.1583, 0.8417, 0.5601]], "relaxed_in": "r²SCAN+rVV10", "starting_structure": "a calculated one from the Alexandria database"}, "ground_state": {"method": "r²SCAN+rVV10", "program": "dft", "energy_above_hull_meV_per_atom": 13, "band_gap_eV": 0.25, "band_gap_with_spin_orbit_eV": 0.0, "magnetic_order": "ferromagnetic", "kind_of_order_is_decided_in_this_method": false}, "notes_on_the_results": {"notes": ["The remaining notes are on the crystal's structure and ground state.", "The magnetic order is undecided, since the lowest states are too close to rank with confidence.", "The gap depends on the order: in r²SCAN+rVV10 and on the same k-points, another state, with opposed spins and no net moment, has a gap that is 0.12 eV wider."]}, "run_times": {"this_property": ["HSE06 single point with band energies, 2 runs (16 atoms, 16 k-points, bands at 2 k-points, spin-polarised): 6.2 to 7.5 min each on 16 vCPUs (Intel Xeon).", "PBEsol+U single point, 2 runs (16 atoms, 9 k-points, spin-polarised): 17 s to 5.1 min each on 4 vCPUs (Intel Xeon).", "PBEsol+U search for the lowest filling of the orbitals (16 atoms, 9 k-points, spin-polarised, light settings): 2.0 min on 4 vCPUs (Intel Xeon).", "Together these used 4.2 vCPU-hours."]}}